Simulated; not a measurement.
{"formula": "La4N2Te2Se", "space_group": "C2/m", "property": "lattice thermal conductivity", "of": {"temperature_K": 300}, "method": {"name": "the phonons' Boltzmann equation with three-phonon, four-phonon and isotope scattering, and wave-like tunnelling between branches, on forces from r²SCAN+rVV10", "program": "The DFT code, phono3py 4.13 and FourPhonon 1.3, with our own scripts for the force constants", "known_error": "In our test of r²SCAN near 300 K on 44 crystals that are bonded in three dimensions, it lay typically 13% above single crystals' measured values and 50% above polycrystals', and one in ten was off by a factor of 2."}, "notes": ["Te and Se are ordered here on sites with like surroundings, over which a real sample may mix them at random. The conductivity is the ordered model's. Scattering by disorder is left out, so the disordered alloy's may be several times lower, above all where it mixes unlike masses.", "The conductivity is a mean over directions, for the perfect lattice as it is at 0 K, whether or not that survives to this temperature.", "The force constants were fitted to the forces in 158 randomly displaced supercells, with Born charges found by perturbation theory with r²SCAN.", "The strongest bonds set the cubic forces' share, which says little of a loosely held atom.", "The carriers' medians are weighted by the heat that each mode carries, and that of the free path needn't be the product of the other two. These medians follow whichever modes still carry the heat, so more scattering can raise them.", "The carriers' speed along a direction is only its part that way, and the figures that name no direction are of the mean.", "Branches are counted from the lowest at each wavevector.", "The phonons' mesh has 1,350 wavevectors, and a listed mode's share of the heat is that of all its equivalent wavevectors together. The modes nearest Γ also stand for the longer waves that the mesh misses, so their shares, and those of the lowest frequencies, depend on the mesh.", "Tunnelling between branches is in the conductivity, and is left out of the shares of the heat and of the medians.", "An element's sites are numbered in the order in which the structure lists them.", "Wavevectors q are in the reciprocal axes of the conventional cell.", "The values leave out spin–orbit coupling.", "The remaining notes are on the crystal's structure and ground state.", "Without spin–orbit coupling, a narrow gap in r²SCAN+rVV10 of a compound of Sb, Te, Hg or Tl can be too wide as well as too narrow."], "values": {"conductivity_W_per_m_K": 2.9, "conductivity_by_axis_W_per_m_K": {"a": 2.2, "b": 4.5, "c": 1.8}, "principal_conductivities_W_per_m_K": [1.8, 2.2, 4.5], "isotopically_pure_conductivity_W_per_m_K": 2.9, "conductivity_in_100_nm_grains_W_per_m_K": 2.2, "conductivity_by_axis_within_one_100_nm_grain_W_per_m_K": {"a": 1.6, "b": 3.6, "c": 1.3}, "frequency_below_which_heat_is_carried_in_100_nm_grains_cm-1": {"50%": 62, "90%": 332}, "percent_of_heat_by_the_lowest_three_branches_in_100_nm_grains": 55, "lattice_thermal_diffusivity_mm2_per_s": 2.0, "isochoric_heat_capacity_MJ_per_m3_K": 1.4, "heat_carriers": {"median_free_path_nm": 16, "median_speed_km_per_s": 1.9, "median_lifetime_ps": 9.6, "percent_of_heat_capacity_that_carries_half_the_heat": 3.3}, "heat_carriers_along_the_best_direction": {"median_speed_km_per_s": 1.5, "median_lifetime_ps": 8.7, "percent_of_heat_capacity_that_carries_half_the_heat": 3.3}, "heat_carriers_along_the_worst_direction": {"median_speed_km_per_s": 1.3, "median_lifetime_ps": 13, "percent_of_heat_capacity_that_carries_half_the_heat": 0.82}, "frequency_below_which_heat_is_carried_cm-1": {"50%": 51, "90%": 148}, "percent_of_heat_by_frequency_cm-1": {"0 to 50": 48, "50 to 100": 34, "100 to 150": 9, "150 to 200": 1, "200 to 250": 0, "250 to 300": 0, "300 to 350": 2, "350 to 400": 2, "400 to 450": 1, "over 450": 4}, "percent_of_heat_by_branch": {"1": 16, "2": 25, "3": 23, "4": 4, "5": 3, "6": 2, "7 to 27": 27}, "modes_that_carry_the_most_heat": [{"branch": 3, "at": "q = (0, 1/15, 0)", "equivalent_wavevectors": 2, "frequency_cm-1": 21, "speed_km_per_s": 4.0, "lifetime_ps": 84, "percent_of_heat": 2.6}, {"branch": 3, "at": "q = (0, 0, 1/9)", "equivalent_wavevectors": 2, "frequency_cm-1": 20, "speed_km_per_s": 3.9, "lifetime_ps": 56, "percent_of_heat": 1.4}, {"branch": 3, "at": "q = (1/5, 1/15, 0)", "equivalent_wavevectors": 4, "frequency_cm-1": 27, "speed_km_per_s": 3.9, "lifetime_ps": 26, "percent_of_heat": 1.2}, {"branch": 2, "at": "q = (1/5, 0, −1/9)", "equivalent_wavevectors": 2, "frequency_cm-1": 13, "speed_km_per_s": 2.4, "lifetime_ps": 110, "percent_of_heat": 1.1}, {"branch": 3, "at": "q = (1/5, 1/15, −1/9)", "equivalent_wavevectors": 4, "frequency_cm-1": 30, "speed_km_per_s": 3.8, "lifetime_ps": 22, "percent_of_heat": 1.0}, {"branch": 2, "at": "q = (0, 1/15, 0)", "equivalent_wavevectors": 2, "frequency_cm-1": 13, "speed_km_per_s": 2.5, "lifetime_ps": 69, "percent_of_heat": 0.9}, {"branch": 2, "at": "q = (1/5, 1/15, 0)", "equivalent_wavevectors": 4, "frequency_cm-1": 16, "speed_km_per_s": 2.3, "lifetime_ps": 53, "percent_of_heat": 0.9}, {"branch": 3, "at": "q = (0, 1/15, 1/9)", "equivalent_wavevectors": 4, "frequency_cm-1": 27, "speed_km_per_s": 3.5, "lifetime_ps": 21, "percent_of_heat": 0.8}], "heat_capacity_weighted_anharmonic_linewidth_percent_of_frequency": 1.4, "cubic_forces_at_classical_thermal_displacements_percent_of_harmonic": 15, "four_phonon_percent_of_heat_carrying_phonons_scattering": 7, "tunnelling_percent_of_conductivity": 4}, "structure": {"cell": {"a": 16.084, "b": 4.196, "c": 7.754, "beta": 110.34}, "sites": [["La", "4i", 0.2117, 0, 0.155], ["La", "4i", 0.4591, 0, 0.2396], ["N", "4i", 0.3265, 0, 0.0234], ["Te", "4i", 0.1318, 0, 0.5354], ["Se", "2a", 0, 0, 0]], "relaxed_in": "r²SCAN+rVV10", "starting_structure": "a calculated one from the Alexandria database"}, "ground_state": {"method": "r²SCAN+rVV10", "program": "dft", "energy_above_hull_meV_per_atom": 5, "magnetic_order": "none"}, "notes_on_the_results": {"notes": ["The direction of the lowest principal value lies 6° from c.", "The conductivity would be 8% higher without four-phonon scattering, and 4% lower in the relaxation-time approximation.", "Our own correction for the longest sound waves, which phono3py's mesh samples poorly, gives 7% of the conductivity.", "The grains' walls are taken to scatter every phonon. The conductivity in grains includes 0.10 W/(m K) of tunnelling, which was calculated again with the walls' scattering added to the modes' widths. The values by axis within one grain include tunnelling.", "Tunnelling isn't calculated again for the mean values without four-phonon scattering and with one isotope of each element, but is held at 0.10 W/(m K).", "By the fitted force constants, the lowest optical mode at Γ is 69 cm⁻¹, with 45% of its kinetic energy on La (35% on La1) and 44% on Te; and the lowest mode of the waves that double the cell, at q = (0, 0, 1/2), is 28 cm⁻¹, moving the atoms mostly along b, with 74% of its kinetic energy on La (44% on La1 and 30% on La2), 12% on Te and 10% on Se. Under 40 cm⁻¹ the fit can be off by tens of cm⁻¹, and can hide a weak instability. A mode can be low because its atoms are heavy, so these shares needn't show which atom is held most loosely.", "A separate calculation of its harmonic spectrum, by frozen waves, found no imaginary mode at its own wavevectors."]}, "run_times": {"this_property": ["Drawing of randomly displaced supercells: 1 s on 4 vCPUs (Intel Xeon).", "r²SCAN+rVV10 single point, 126 runs: from 9 s (45 atoms, 4 k-points) to 26 s (45 atoms, 12 k-points) on 16 vCPUs (AMD EPYC), summing to 32 min.", "r²SCAN+rVV10 single point, 36 runs (27 atoms): from 15 s to 25 s (both of those: 8 k-points) on 4 vCPUs (AMD EPYC), summing to 12 min.", "r²SCAN DFPT permittivity and Born charges with their ground state (9 atoms, 96 k-points, further k-points of its own for the field's response): 50 s on 16 vCPUs (AMD EPYC).", "phono3py and FourPhonon, phonon Boltzmann transport with three-phonon scattering and randomly sampled four-phonon processes, after a fit of force constants to given forces (9 atoms, 1,350 three-phonon q-points): 6.2 min on 16 vCPUs (AMD EPYC).", "Together these used 11 vCPU-hours."]}}